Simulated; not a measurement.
{"formula": "AgCuS4", "space_group": "P2/c", "property": "Bader charges", "method": {"name": "r²SCAN, with Bader's analysis of the density", "program": "our DFT code", "known_error": "In our tests on over 100 crystals, our DFT code's and VASP's mean charges of an element differed by 0.01 e in the median, and by about 0.3 e at most, in perchlorates, where our DFT code's match a calculation with all the electrons."}, "notes": ["A Bader charge is not an oxidation state: in a salt it's usually smaller, and in an alloy it also counts how the atoms share the space.", "Our own script averages the atoms' charges, and gives any maximum of the density on a bond between two like atoms of a non-metal or metalloid to those atoms.", "Electrons between the atoms, as in an electride, count as an atom's unless the density has a maximum there.", "The remaining notes are on the crystal's structure and ground state.", "r²SCAN puts Cu's and Ag's filled d levels too high, so such a compound's gap is typically 0.6 to 1.1 eV too narrow, and can close."], "structure": {"cell": {"a": 7.837, "b": 4.089, "c": 8.502, "beta": 121.31}, "sites": [["Ag", "2e", 0, 0.0081, 0.25], ["Cu", "2b", 0.5, 0.5, 0], ["S", "4g", 0.2321, 0.4364, 0.2125], ["S", "4g", 0.3039, 0.1709, 0.0495]], "relaxed_in": "r²SCAN", "starting_structure": "a calculated one from the Alexandria database"}, "values": {"mean_charges_e": {"Ag": 0.5, "Cu": 0.68, "S": -0.29}, "mean_basin_volumes_Å3": {"Ag": 19.3, "Cu": 12.6, "S": 21.1}}, "ground_state": {"method": "r²SCAN", "program": "our DFT code", "energy_above_hull_meV_per_atom": 57, "magnetic_order": "none"}, "run_times": {"this_property": ["Our DFT code, r²SCAN single point with Bader charges (12 atoms, 360 k-points): 16 s on 16 vCPUs (AMD EPYC)."]}}